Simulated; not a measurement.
{"material": "amorphous SiO₂/largely crystalline HfO₂ with an oxide layer of 75% Ga and 25% Pr", "family": "dipole layers between amorphous silica and largely crystalline hafnia", "design": {"dopant": "Ga", "codopant": "Pr", "share": 25}, "added_cations_1e14_per_cm2": {"Ga": 5.44, "Pr": 1.81}, "method": "Learned potentials made this structure. NEP89 quenched the two films, and PET-MAD relaxed them, and then, with every mass set to 25 u, melted the middle of the stack at 5000 K, held it at 3200 K for 4.5 ps, cooled it to 1400 K in 9 ps and then to 100 K, and relaxed it. r²SCAN in our DFT code at 500 eV (PAW, Γ point, dipole correction) then relaxed it for up to 12 steps, towards 0.12 eV/Å. Atoms tagged 0 stayed where the potentials put them, and those tagged 2 moved as one body. The undoped stacks' and crystalline oxides' values were calculated beforehand in our DFT code, with the same PAW files. A threshold shift is the vacuum step of a blank, which is the same stack with a layer of HfO₂, less this stack's. The learned potential is poor for open 4f shells, so it melted La in place of Pr, and only the DFT relaxation tells the two apart. There Pr is trivalent, with its 4f electrons held in the core, so their levels are left out of the gap.", "check_against_measurements": "This method missed its check: for six elements, differences between mean shifts were 0.32 V off, where 0.25 was allowed and predicting no change gives 0.44. That supports a large change's direction, and not its size. The other quantities are unchecked. No measured shift was compared for Ga. No measured shift was compared for Pr.", "limits": "There is no silicon channel, gate metal or fixed charge, and the layer was put at the interface by hand. The potentials have no explicit long-range electrostatics. PET-MAD's energies favour large dipoles more than r²SCAN's do, so it probably exaggerates differences between layers. The slab's free faces can set its gap. The melt's height is fixed by an assumed volume for each oxide, which the added thickness mostly repeats.", "note": "This is one small glass. Its step scatters from glass to glass by 0.6 to 1.2 V, depending on the layer, so only the mean of many is a prediction. A state's shares are as our DFT code divides it among the atoms, and another division would give other shares.", "caution": "Some of these results are doubtful; see the notes after them.", "zero_of_the_shifts": "The blank only adds HfO₂ to HfO₂, which should shift nothing, yet its vacuum step lies 0.26 ± 0.05 V from that of the stack with no layer, for an unknown cause. So the zero of these shifts is unsure by about that much, and those from the blank were mostly more negative than the measured ones. This layer's mean shift is negative from the blank and positive from the stack with no layer, so the calculation doesn't show which way it moves a threshold.", "threshold_shift_of_all_cells_V": {"mean": -0.034, "standard_error": 0.068, "cells": 127, "mean_from_the_stack_with_no_layer": 0.227}, "r2SCAN": {"vacuum_step_hafnia_less_silica_eV": -0.769, "slab_gap_eV": 3.78, "highest_filled_state_shares": {"O": 0.96, "Si": 0.0, "Hf": 0.04, "Ga": 0.0, "Pr": 0.0}, "lowest_empty_state_shares": {"O": 0.5, "Si": 0.01, "Hf": 0.39, "Ga": 0.09, "Pr": 0.02}, "threshold_shift_V": -0.57, "largest_force_left_eV_per_angstrom": 0.139, "dopants": {"Ga": {"effective_coordination_number": 4.03, "oxygen_bond_angstrom": 1.844, "share_of_its_oxygens_on_Si": 0.35, "share_of_its_oxygens_on_Hf": 0.55}, "Pr": {"effective_coordination_number": 5.84, "oxygen_bond_angstrom": 2.452, "share_of_its_oxygens_on_Si": 0.5, "share_of_its_oxygens_on_Hf": 0.5}}, "Si_O_Si_bridges": 42, "oxygens_on_one_Si": 12, "O_O_bonds": 0}, "structure_from_the_learned_potentials": {"cell_angstrom": [10.5, 10.5, 29.0], "elements": "O Si O O O O Si O O O Si O O O Si O O Si O Si O Si O O O Si O Si Si O Si Si O O O O Si O O O O O Si O O O O O Si Si Si Si O O O O O O O O Si O O Si Si Si O O Si O Si O Hf O O O Hf Hf Hf O O O Hf Hf O O O Hf Hf O O Hf O O O O Hf O O Hf Hf Hf O O O O O O Hf O Hf O O O O O Hf O Hf Hf O Hf O Hf O O O O O O Hf O Hf O O O O O Hf Hf O O O O O Ga Ga Pr Ga Ga O O Ga Pr O O Ga O O O O O O O", "tags": "10101111011001011011101010001011110111000010000100101010010000010110110022222221112212211212111112211222112221112121212121212121221122121211121111111111111111111111", "positions_angstrom": [[7.477, 7.447, 15.506], [9.276, 6.598, 8.842], [1.532, 10.141, 10.584], [2.996, 5.014, 5.125], [8.601, 0.25, 10.843], [9.419, 8.556, 14.096], [5.507, 9.707, 14.156], [0.72, 8.13, 12.238], [1.563, 6.036, 6.856], [8.512, 6.503, 10.229], [1.197, 9.691, 12.131], [9.256, 2.443, 7.41], [2.486, 1.594, 8.85], [3.542, 2.472, 13.018], [8.118, 1.306, 7.299], [7.123, 9.753, 14.265], [5.398, 3.313, 11.056], [5.619, 5.34, 8.396], [3.923, 0.546, 11.023], [2.799, 0.33, 9.858], [8.839, 2.036, 13.042], [3.418, 9.474, 7.379], [5.052, 0.805, 14.138], [8.483, 7.932, 8.324], [8.71, 9.801, 16.308], [4.455, 5.193, 5.828], [5.246, 6.572, 5.466], [1.819, 4.564, 6.193], [8.185, 8.83, 15.097], [4.248, 5.209, 7.486], [5.254, 10.163, 11.301], [0.465, 3.407, 10.335], [1.205, 2.213, 13.62], [10.337, 1.987, 10.71], [0.328, 7.123, 8.789], [7.34, 4.879, 11.873], [10.295, 7.416, 13.368], [1.796, 3.583, 11.252], [0.644, 3.569, 8.697], [4.739, 2.2, 7.542], [10.146, 8.079, 6.415], [4.772, 8.794, 6.804], [8.761, 5.493, 11.417], [6.522, 4.073, 7.877], [7.016, 1.912, 6.265], [3.622, 9.763, 8.982], [6.17, 6.789, 7.924], [3.558, 6.315, 15.535], [5.922, 2.996, 6.786], [5.887, 7.631, 6.551], [7.21, 0.488, 10.126], [8.675, 8.676, 6.898], [2.436, 9.982, 13.099], [8.685, 10.321, 6.947], [10.439, 0.086, 12.611], [0.257, 4.085, 6.09], [2.465, 3.141, 6.714], [4.902, 5.429, 12.64], [2.119, 8.528, 7.232], [7.323, 1.287, 8.713], [10.026, 3.853, 7.543], [3.101, 0.407, 6.646], [5.366, 3.873, 5.526], [5.706, 4.838, 11.396], [0.922, 7.451, 7.295], [9.508, 1.183, 11.864], [6.314, 0.96, 11.55], [9.201, 5.213, 7.943], [2.109, 3.337, 12.841], [5.486, 5.573, 9.974], [3.167, 1.871, 7.394], [7.318, 8.254, 6.061], [9.741, 2.473, 22.345], [8.386, 9.477, 23.806], [3.135, 5.973, 23.816], [8.386, 5.973, 23.807], [9.754, 5.972, 22.338], [7.084, 4.221, 23.444], [9.754, 9.474, 22.337], [1.422, 0.393, 17.792], [4.147, 3.126, 15.996], [6.542, 8.447, 17.89], [1.839, 7.723, 23.445], [7.091, 7.724, 23.437], [9.547, 6.03, 20.267], [8.327, 0.737, 21.855], [5.936, 2.475, 23.873], [0.139, 0.916, 19.24], [8.251, 9.248, 18.218], [3.078, 4.216, 21.864], [1.678, 8.419, 18.819], [1.831, 0.725, 23.452], [3.349, 4.025, 18.493], [4.376, 9.384, 20.231], [4.529, 5.963, 20.233], [1.182, 2.917, 16.399], [3.355, 7.654, 19.679], [0.684, 2.473, 23.875], [5.606, 4.221, 22.06], [2.734, 2.166, 17.36], [0.344, 6.869, 18.78], [4.502, 5.974, 22.343], [0.358, 4.221, 22.062], [5.946, 5.978, 23.865], [5.176, 9.23, 12.598], [5.77, 5.682, 17.841], [3.09, 7.726, 21.861], [5.605, 0.727, 22.061], [4.489, 2.475, 22.352], [4.831, 2.514, 20.186], [5.165, 0.626, 19.625], [9.639, 9.797, 19.816], [5.947, 9.472, 23.867], [4.13, 0.708, 17.984], [5.616, 7.725, 22.049], [1.652, 8.646, 15.787], [7.084, 0.726, 23.444], [9.246, 3.975, 15.913], [4.501, 9.475, 22.345], [8.905, 4.216, 19.797], [3.127, 2.476, 23.833], [5.539, 7.244, 16.572], [8.328, 4.214, 21.856], [2.012, 4.128, 19.972], [0.694, 5.977, 23.869], [2.832, 0.753, 15.773], [3.135, 9.476, 23.817], [1.774, 2.244, 19.4], [0.358, 0.728, 22.062], [3.076, 0.737, 21.866], [4.242, 4.762, 14.467], [1.022, 6.06, 17.02], [1.833, 4.22, 23.451], [8.378, 2.475, 23.824], [7.166, 1.966, 16.195], [0.368, 7.724, 22.052], [7.225, 3.582, 18.886], [8.341, 7.726, 21.851], [2.75, 9.543, 17.025], [5.234, 4.455, 19.152], [9.216, 7.579, 18.034], [0.694, 9.471, 23.868], [9.711, 2.504, 20.287], [3.932, 7.968, 17.773], [5.871, 5.595, 15.313], [7.629, 1.984, 17.936], [1.842, 6.872, 15.532], [9.759, 1.666, 15.231], [5.58, 2.15, 15.399], [2.722, 1.014, 14.001], [0.158, 4.455, 18.728], [6.992, 0.545, 18.89], [0.259, 4.41, 16.803], [7.794, 5.086, 14.529], [9.896, 4.493, 10.911], [0.506, 6.442, 14.391], [5.38, 2.304, 12.536], [1.913, 6.122, 19.965], [4.812, 8.916, 15.357], [9.404, 1.547, 17.811], [2.349, 4.654, 13.686], [5.996, 3.308, 13.974], [6.183, 9.696, 10.031], [9.191, 6.352, 12.719]]}, "structure_after_r2SCAN": {"cell_angstrom": [10.5, 10.5, 29.0], "elements": "O Si O O O O Si O O O Si O O O Si O O Si O Si O Si O O O Si O Si Si O Si Si O O O O Si O O O O O Si O O O O O Si Si Si Si O O O O O O O O Si O O Si Si Si O O Si O Si O Hf O O O Hf Hf Hf O O O Hf Hf O O O Hf Hf O O Hf O O O O Hf O O Hf Hf Hf O O O O O O Hf O Hf O O O O O Hf O Hf Hf O Hf O Hf O O O O O O Hf O Hf O O O O O Hf Hf O O O O O Ga Ga Pr Ga Ga O O Ga Pr O O Ga O O O O O O O", "tags": "10101111011001011011101010001011110111000010000100101010010000010110110022222221112212211212111112211222112221112121212121212121221122121211121111111111111111111111", "positions_angstrom": [[7.734, 7.386, 15.418], [9.276, 6.598, 8.842], [1.467, 10.183, 10.495], [2.996, 5.014, 5.125], [8.593, 0.196, 10.824], [9.773, 8.393, 14.122], [5.812, 9.676, 14.035], [0.608, 8.088, 11.916], [1.563, 6.036, 6.856], [8.565, 6.49, 10.256], [1.118, 9.631, 11.999], [9.256, 2.443, 7.41], [2.486, 1.594, 8.85], [3.584, 2.089, 12.959], [8.118, 1.306, 7.299], [7.421, 9.531, 13.942], [5.27, 3.372, 11.2], [5.619, 5.34, 8.396], [3.897, 0.471, 11.002], [2.782, 0.326, 9.84], [8.818, 2.009, 13.03], [3.418, 9.474, 7.379], [5.492, 0.795, 14.093], [8.483, 7.932, 8.324], [8.885, 9.875, 16.06], [4.455, 5.193, 5.828], [5.246, 6.572, 5.466], [1.819, 4.564, 6.193], [8.444, 8.753, 14.949], [4.248, 5.209, 7.486], [5.256, 10.143, 11.226], [0.52, 3.353, 10.334], [1.246, 2.109, 13.614], [10.242, 2.002, 10.676], [0.328, 7.123, 8.789], [7.464, 4.742, 11.802], [10.497, 7.308, 13.198], [1.873, 3.366, 11.232], [0.644, 3.569, 8.697], [4.739, 2.2, 7.542], [10.146, 8.079, 6.415], [4.772, 8.794, 6.804], [8.861, 5.439, 11.401], [6.522, 4.073, 7.877], [7.016, 1.912, 6.265], [3.622, 9.763, 8.982], [6.17, 6.789, 7.924], [3.718, 6.376, 15.515], [5.922, 2.996, 6.786], [5.887, 7.631, 6.551], [7.215, 0.449, 10.095], [8.675, 8.676, 6.898], [2.347, 9.788, 13.014], [8.685, 10.321, 6.947], [10.416, 0.056, 12.564], [0.257, 4.085, 6.09], [2.465, 3.141, 6.714], [5.205, 5.599, 12.727], [2.119, 8.528, 7.232], [7.323, 1.287, 8.713], [10.026, 3.853, 7.543], [3.101, 0.407, 6.646], [5.366, 3.873, 5.526], [5.794, 4.85, 11.441], [0.922, 7.451, 7.295], [9.471, 1.158, 11.844], [6.29, 0.982, 11.421], [9.201, 5.213, 7.943], [2.272, 3.113, 12.812], [5.557, 5.539, 9.986], [3.167, 1.871, 7.394], [7.318, 8.254, 6.061], [9.938, 2.583, 22.233], [8.583, 9.587, 23.693], [3.332, 6.083, 23.703], [8.582, 6.082, 23.695], [9.951, 6.082, 22.226], [7.281, 4.33, 23.332], [9.95, 9.584, 22.224], [1.632, 0.46, 17.772], [4.349, 3.146, 16.006], [6.869, 8.62, 17.751], [2.036, 7.832, 23.333], [7.288, 7.833, 23.324], [9.751, 6.141, 20.131], [8.524, 0.847, 21.743], [6.133, 2.585, 23.761], [0.376, 0.984, 19.238], [8.534, 9.488, 18.066], [3.274, 4.325, 21.752], [1.898, 8.482, 18.691], [2.028, 0.835, 23.34], [3.536, 4.143, 18.377], [4.556, 9.476, 20.136], [4.658, 6.022, 20.144], [1.318, 2.89, 16.347], [3.544, 7.732, 19.602], [0.88, 2.583, 23.762], [5.803, 4.331, 21.948], [2.916, 2.224, 17.296], [0.524, 6.941, 18.619], [4.698, 6.083, 22.23], [0.555, 4.33, 21.95], [6.143, 6.088, 23.753], [5.242, 9.246, 12.54], [6.138, 5.882, 17.961], [3.287, 7.835, 21.749], [5.802, 0.837, 21.948], [4.686, 2.584, 22.24], [5.011, 2.622, 20.084], [5.331, 0.722, 19.557], [9.894, 9.868, 19.81], [6.144, 9.582, 23.754], [4.323, 0.785, 17.903], [5.813, 7.835, 21.936], [1.865, 8.725, 15.734], [7.281, 0.836, 23.332], [9.42, 3.976, 15.766], [4.698, 9.585, 22.232], [9.09, 4.332, 19.685], [3.324, 2.586, 23.721], [5.84, 7.335, 16.572], [8.525, 4.324, 21.744], [2.21, 4.245, 19.869], [0.891, 6.087, 23.757], [3.067, 0.734, 15.7], [3.332, 9.586, 23.704], [1.985, 2.354, 19.332], [0.554, 0.837, 21.949], [3.273, 0.847, 21.754], [4.436, 4.853, 14.505], [1.099, 6.136, 16.8], [2.03, 4.33, 23.339], [8.575, 2.585, 23.712], [7.369, 2.037, 16.154], [0.565, 7.834, 21.94], [7.433, 3.649, 18.788], [8.538, 7.835, 21.739], [2.939, 9.582, 17.026], [5.419, 4.549, 19.059], [9.502, 7.826, 17.876], [0.89, 9.58, 23.756], [9.917, 2.626, 20.158], [4.208, 8.058, 17.728], [6.044, 5.546, 15.484], [7.815, 2.048, 17.903], [2.024, 6.975, 15.389], [9.835, 1.659, 15.187], [5.748, 2.138, 15.387], [2.639, 0.778, 13.971], [0.332, 4.548, 18.579], [7.156, 0.634, 18.865], [0.437, 4.434, 16.65], [7.868, 5.023, 14.452], [10.074, 4.536, 10.917], [1.03, 6.428, 13.99], [5.437, 2.236, 12.591], [2.071, 6.225, 19.846], [5.16, 8.904, 15.261], [9.526, 1.35, 17.777], [2.675, 4.42, 13.598], [6.058, 3.34, 13.962], [6.192, 9.66, 9.968], [9.292, 6.24, 12.751]]}, "notes_on_the_results": {"known_limit": "Where our DFT code holds a lanthanide's 4f shell in the core, it uses pslibrary's PAW files with an added f projector. That projector was set by agreement with VASP, so a repeat in VASP isn't wholly independent. "}, "run_times": ["melt and quench of 2 cells with the learned potential PET-MAD, 64 runs (164 atoms): 2,189 to 5,315 s each on 4 vCPUs (AMD EPYC, Intel Xeon).", "r²SCAN relaxation in our DFT code, 127 runs (164 atoms): 112 to 1,288 s each on 16 vCPUs (AMD EPYC, Intel Xeon).", "HSE06 single point in our DFT code, 4 runs (164 atoms): 423 to 804 s each on 16 vCPUs (AMD EPYC, Intel Xeon).", "r²SCAN relaxation in our DFT code (164 atoms): 599 s on 16 vCPUs (AMD EPYC)."]}